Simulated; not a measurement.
{"formula": "MoO3", "space_group": "Pnma", "property": "refractive index and optical absorption", "method": {"name": "r²SCAN by independent particles, moved to HSE06's gap, without excitons, local fields, phonons or spin–orbit coupling", "program": "dft", "known_error": "In our tests on 54 crystals with direct gaps over 1.2 eV, it missed the refractive index measured below the gap by 3% on average, while Abbe numbers were about a quarter too high, and absorption near the edge was often only half the measured."}, "notes": ["The onsets share the error of HSE06's gap. In our tests on 25 oxides of early transition metals to which it gave 2 to 4 eV, HSE06 missed the measured gap, mostly an edge of absorption, by 0.4 eV on average, and was usually too wide.", "The remaining notes are on the crystal's structure and ground state.", "A crystal with this formula and space group has been made, but this one began from another, predicted structure, and needn't have the same arrangement of atoms.", "The gap in r²SCAN is typically 20 to 30% too narrow, by our tests."], "structure": {"cell": {"a": 7.186, "b": 5.565, "c": 5.523}, "sites": [["Mo", "4c", 0.2592, 0.25, 0.167], ["O", "4c", 0.4968, 0.25, 0.3115], ["O", "8d", 0.2151, 0.5078, 0.4743]], "relaxed_in": "r²SCAN", "starting_structure": "a guess, made by putting other elements into another crystal's structure, and relaxing or resizing it with learned potentials"}, "values": {"refractive_index_at_long_wavelengths": 2.33, "electronic_permittivity": 5.43, "refractive_index_at_589_nm": 2.45, "refractive_index_at_589_nm_by_polarisation": {"along a": 2.56, "along b": 2.51, "along c": 2.28}, "birefringence_at_long_wavelengths": 0.22, "birefringence_at_589_nm": 0.282, "abbe_number": 14, "onset_of_direct_absorption_at_1_per_μm_eV": 3.75, "onset_above_band_gap_eV": 0.77, "onset_of_direct_absorption_at_10_per_μm_eV": 3.88, "direct_absorption_at_589_nm_per_μm": 0, "efficiency_of_an_ideal_solar_cell_0.5_μm_thick_by_direct_absorption_percent": 1.0}, "measured": ["Measured: electronic permittivity 5.31.", "Measured: refractive index 2.3."], "ground_state": {"method": "r²SCAN", "program": "dft", "energy_above_hull_meV_per_atom": 0, "magnetic_order": "none"}, "notes_on_the_results": {"notes": ["Every transition is moved up by 0.90 eV, which makes the least direct gap 2.99 eV, as in HSE06. That is also its band gap.", "The transition across r²SCAN's least direct gap, at Γ, is forbidden or nearly so: its Kane energy 2|p|²/m is under 0.01 eV. The first transition at that point whose mean Kane energy is 1 eV or more lies 0.78 eV higher.", "Direct absorption that is under 1 per μm, but can still matter in a thick piece, begins at the least direct gap of 2.99 eV.", "Some polarisation reaches 1 per μm at 3.74 eV, and at 3.93 eV all of them do, a spread of 0.19 eV. By axis, it is first reached at 3.74 eV along a, 3.93 eV along b and 3.76 eV along c.", "Up to 10 eV, the mean ε₂, smoothed, has peaks of 12 at 5.6 eV, 3.9 at 8.0 eV and 5.4 at 9.4 eV.", "Sunlight (AM1.5G) offers 1.9 mA/cm² above the band gap of 2.99 eV, of which a film 500 nm thick on a mirror, with no reflection at its front, absorbs 0.4. With only the radiative loss of a perfect absorber with that gap, a film's efficiency would be 1.0%."]}, "run_times": {"this_property": ["HSE06 single point with band energies (16 atoms, 54 k-points, bands at 5 k-points): 24 s on 16 vCPUs (AMD EPYC).", "r²SCAN single point with independent-particle optics, 2 runs (16 atoms, 72 k-points): 13 s (1 k-point for the optics, 44 empty bands) and 3.0 min (68 empty bands) on 4 vCPUs (AMD EPYC).", "Together these used 19 vCPU-minutes."]}}